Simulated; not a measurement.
{"formula": "Ta3SnB2", "space_group": "P6_3/mmc", "property": "relaxed structure and formation energy", "method": {"name": "r²SCAN", "program": "dft", "known_error": "On alloys and other crystals with few anions or none in our tests, it missed measured formation enthalpies by 0.05 eV per atom and volumes by 1.5% on average. Its competing phases and elements may have used any of our builds. Put on one zero, their energies agreed within 0.13 meV per atom in nine of ten, but about one magnetic run in fifty ended in another state."}, "notes": ["A learned potential took the relaxation's first steps, and DFT finished it. No distortion of lower symmetry was looked for, except any that an order of spins or orbitals brings, so the crystal may be unstable against one.", "The values with spin–orbit coupling rest on a further run, with no atom moved. All the others leave it out.", "The hull is built from a list of measured and predicted phases of these elements, in the same method. Most of those were relaxed by a learned potential and then loosely by DFT, which in a few left the potential's cell as it was.", "In our tests the cohesive energies of 22 transition metals missed by 0.4 eV per atom on average, and a compound carries its elements' errors in proportion.", "The states at the Fermi level are averaged over about 0.1 eV.", "A label such as Ta1 counts that element's sites, in the structure's order.", "Our list of phases has no other structure of this formula, so none was compared.", "r²SCAN puts grey tin, the reference for Sn, about 0.1 eV per atom too far below white tin, the metal (against the real difference in Mehl et al., arXiv:2010.07168). So a metal's formation energy can be about 0.1 eV too high for each Sn atom, as our fit to measured intermetallics also finds, with a wide scatter. That changes its energy above the hull only where elemental Sn is a competing phase."], "values": {"formation_energy_eV_per_atom": -0.538, "energy_above_hull_meV_per_atom": 79, "cohesive_energy_eV_per_atom": 7.12, "band_gap_eV": 0.0, "states_at_fermi_level_per_eV_per_atom": 0.29, "unenhanced_sommerfeld_coefficient_mJ_per_K2_per_mol_of_atoms": 0.67, "density_g_per_cm3": 12.78, "volume_Å3_per_atom": 14.79, "magnetic_order": "none", "formation_energy_with_spin_orbit_eV_per_atom": -0.544, "band_gap_with_spin_orbit_eV": 0.0, "states_at_fermi_level_with_spin_orbit_per_eV_per_atom": 0.34, "dimensions_of_bonding": 3, "is_polar": false, "nearest_neighbours_Å": {"Ta–B": 2.22, "Ta–Sn": 2.96}, "neighbours": {"Ta1": "6 B at 2.31 Å and 12 Ta (6 at 3.13 and 6 at 3.28 Å) [TaB₆ octahedron]", "Ta2": "3 B at 2.22 Å, 3 Sn at 2.96 Å and 9 Ta (3 at 3.13 and 6 at 3.28 Å)", "Sn": "6 Ta at 2.96 Å and 6 Sn at 3.28 Å [anticuboctahedron]", "B": "6 Ta (3 at 2.22 and 3 at 2.31 Å) [BTa₆ octahedron, angles 87 to 95°]"}, "lowest_mixture_of_other_formulas": [{"formula": "Ta3B2", "space_group": "P4/mbm", "share_of_atoms": 0.833, "formation_energy_eV_per_atom": -0.741, "structure_is_from": "the Materials Project"}, {"formula": "Sn", "share_of_atoms": 0.167}], "energy_above_that_mixture_meV_per_atom": 79}, "structure": {"cell": {"a": 3.276, "c": 19.1}, "sites": [["Ta", "2a", 0, 0, 0], ["Ta", "4f", "1/3", "2/3", 0.1309], ["Sn", "2b", 0, 0, 0.25], ["B", "4f", "1/3", "2/3", 0.5697]], "relaxed_in": "r²SCAN", "before_relaxation": {"source": "a calculated one from the Open Quantum Materials Database", "space_group": "P6_3/mmc", "cell": {"a": 3.285, "c": 19.218}, "sites": [["Ta", "2a", 0, 0, 0], ["Ta", "4f", "1/3", "2/3", 0.1309], ["Sn", "2b", 0, 0, 0.25], ["B", "4f", "1/3", "2/3", 0.5694]]}}, "notes_on_the_results": {"notes": ["The formation energy is relative to bcc Ta, grey Sn and α-rhombohedral B.", "No lower state came from starting with parallel spins.", "Its electrons could fill whole bands, but these overlap the next by at least 1.88 eV."]}, "run_times": {"relaxation_and_ground_state": ["The learned potential PET-MAD, first guess at the structure, which DFT may not use (12 atoms): 9 s on 4 vCPUs (AMD EPYC).", "r²SCAN single point, 5 runs (12 atoms): from 8 s (242 k-points, light settings) to 12 s (242 k-points, spin-polarised, light settings) on 4 vCPUs (AMD EPYC), summing to 50 s.", "r²SCAN relaxation (12 atoms, 288 k-points, 5 steps): 9 s on 16 vCPUs (Intel Xeon).", "r²SCAN single point with band energies (12 atoms, 288 k-points, bands at 138 k-points): 10 s on 16 vCPUs (Intel Xeon).", "r²SCAN single point with density of states (12 atoms, 162 k-points, 1,296-point k-mesh for the density of states): 15 s on 4 vCPUs (AMD EPYC).", "r²SCAN+SOC single point with density of states (12 atoms, 162 k-points, 1,296-point k-mesh for the density of states): 20 s on 16 vCPUs (AMD EPYC).", "Together these used 15 vCPU-minutes."]}}